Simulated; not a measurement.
{"formula": "KNbO(P2O7)", "space_group": "P2_1/c", "property": "lattice thermal conductivity", "of": {"temperature_K": 600}, "method": {"name": "the phonons' Boltzmann equation with three-phonon, four-phonon and isotope scattering, and wave-like tunnelling between branches, on forces from r²SCAN", "program": "The DFT code, phono3py 4.13 and FourPhonon 1.3, with our own scripts for the force constants", "known_error": "In our tests near 300 K, some in PBEsol, crystals that were too anharmonic for this method or had imaginary modes came out at 0.3 to 4 times the measured value."}, "notes": ["An element's sites are numbered in the order in which the structure lists them.", "Wavevectors q are in the reciprocal axes of the conventional cell.", "The remaining notes are on the crystal's structure and ground state.", "A real form can lie above another if it is made at high pressure or temperature. DFT can also misrank two forms, as r²SCAN puts rutile above anatase, and hcp Co above bcc.", "In a wide-gap oxide of Ti, V, Nb, Ta, Mo or W, the gap in r²SCAN is typically 0 to 15% below the measured edge of absorption, by our tests."], "caution": "Some of these results are doubtful; see the notes after them.", "values": {"conductivity_W_per_m_K": null}, "structure": {"cell": {"a": 5.174, "b": 11.831, "c": 12.78, "beta": 113.04}, "sites": [["K", "4e", 0.1742, 0.1351, 0.4447], ["Nb", "4e", 0.4124, 0.1229, 0.1701], ["P", "4e", 0.1086, 0.6898, 0.8506], ["P", "4e", 0.1131, 0.0626, 0.8637], ["O", "4e", 0.0611, 0.1724, 0.7848], ["O", "4e", 0.0636, 0.2186, 0.1203], ["O", "4e", 0.1344, 0.5835, 0.9145], ["O", "4e", 0.177, 0.517, 0.6543], ["O", "4e", 0.2622, 0.5239, 0.3179], ["O", "4e", 0.2805, 0.1046, 0.9806], ["O", "4e", 0.3903, 0.7411, 0.8622], ["O", "4e", 0.4833, 0.6443, 0.186]], "relaxed_in": "r²SCAN", "starting_structure": "a measured one from the Crystallography Open Database"}, "ground_state": {"method": "r²SCAN", "program": "dft", "energy_above_hull_meV_per_atom": 8, "magnetic_order": "none"}, "notes_on_the_results": {"notes": ["The conductivity isn't settled, since the calculation gives its phonons a mean width of 18.0% of their frequencies, counting none as over 100%, which is too wide for the method, whose limit is 8%. That width may be the method's error, since the crystal has stiff bonds, with phonons up to 1308 cm⁻¹, and where such bonds swing, as in a molecular ion, this method can overstate four-phonon scattering. Without four-phonon scattering, whose calculated rates are unsure once they are so high, the mean width would be 7.9%. The fitted force constants give no imaginary phonon.", "The solution itself came to 0.92 W/(m K), as a mean over directions. That and the figures below may be far off, and count as no values. In our tests, crystals that were too anharmonic mostly came out at 0.4 to 0.9 times their measured conductivities, but CuI at 4 times. The force constants were fitted to the forces in 70 randomly displaced supercells, with Born charges found by perturbation theory with r²SCAN.", "By direction, the solution came to 1.08 W/(m K) along a, 0.96 along b and 0.80 along c, and its principal values are 0.74, 0.96 and 1.08. The lowest lies 2° from the normal to a and b.", "The heat capacity is 2.39 MJ/(m³ K). In displacements as large as classical thermal motion's, the cubic forces are 19% of the harmonic ones. The strongest bonds set that figure, which says little of a loosely held atom. Over all the modes, most of which carry little heat, the phonons' widths are on average 18.0% of their frequencies, and would be 7.9% without four-phonon scattering. Four-phonon collisions make 41% of the scattering of those that carry the heat.", "Half of the heat is carried by phonons below 239 cm⁻¹, and nine tenths below 1070, in a spectrum that reaches 1308 and whose widest gap runs from 748 to 911. Half is carried by free paths of over 0.35 nm, in modes that hold 6.3% of the heat capacity. Half is carried by phonons that are faster than 1.6 km/s, and half by those that live longer than 0.24 ps. These medians follow whichever modes still carry the heat, so more scattering can raise them.", "By frequency, in steps of 200 cm⁻¹ from zero, the shares of the heat are 46, 27, 8, 2, 5 and 9%, with 3% above 1200. By branch, counted from the lowest at each wavevector, the first 6 carry 10, 7, 2, 5, 2 and 1%, and the other 138 together 72%.", "These are the 8 modes with the largest shares of the heat on this mesh of 81 wavevectors, each with its number of equivalent wavevectors, its frequency, speed and lifetime, and their joint share: branch 1 at q = (1/9, 0, −1/3), ×2, 26 cm⁻¹, 3.1 km/s, 2.8 ps, 4.3%; branch 4 at q = (0, 0, 1/3), ×2, 34 cm⁻¹, 3.5 km/s, 1.1 ps, 2.2%; branch 2 at q = (0, 0, 1/3), ×2, 24 cm⁻¹, 2.4 km/s, 2.2 ps, 2.2%; branch 1 at q = (0, 1/3, 1/3), ×4, 30 cm⁻¹, 2.4 km/s, 1.1 ps, 1.8%; branch 2 at q = (0, 1/3, 0), ×2, 30 cm⁻¹, 2.8 km/s, 1.1 ps, 1.8%; branch 1 at q = (0, 1/3, 0), ×2, 21 cm⁻¹, 2.0 km/s, 2.2 ps, 1.7%; branch 5 at q = (1/9, 0, 0), ×2, 39 cm⁻¹, 3.2 km/s, 0.84 ps, 1.1%; branch 2 at q = (0, 1/3, 1/3), ×4, 36 cm⁻¹, 2.4 km/s, 0.61 ps, 1.0%. The modes nearest Γ also stand for the longer waves that the mesh misses, so their shares, and those of the lowest frequencies, depend on the mesh. The four-phonon rates are sampled at random, so the lifetime and share of a mode that is scattered mostly that way can be far off.", "It would be 19% higher without four-phonon scattering, the same with one isotope of each element, and the same by relaxation times. Tunnelling between modes gives 82% of it, or 0.76 W/(m K), which is left out of the shares of the heat above. In grains of 100 nm, whose walls scatter every phonon, it is 0.92 W/(m K), or 100% as much. That includes 0.76 W/(m K) of tunnelling, which was calculated again with the walls' scattering added to the modes' widths. Of the heat in those grains, tunnelling aside, half is carried below 244 cm⁻¹ and nine tenths below 1072, and the lowest three branches carry 19%. With tunnelling, the conductivity within such a grain is 1.07 W/(m K) along a, 0.96 along b and 0.80 along c. Tunnelling isn't calculated again for the mean values without four-phonon scattering and with one isotope of each element, but is held at 0.76 W/(m K).", "By the fitted force constants, the lowest optical mode at Γ is 38 cm⁻¹, with 37% of its kinetic energy on O (12% on O8), 30% on K, 20% on Nb and 13% on P; and the lowest mode of the waves that double the cell, at q = (1/2, 0, 0), is 23 cm⁻¹, with 46% of its kinetic energy on O (14% on O8), 35% on K and 11% on Nb. Under 40 cm⁻¹ the fit can be off by tens of cm⁻¹, and can hide a weak instability. A mode can be low because its atoms are heavy, so these shares needn't show which atom is held most loosely.", "At 600 K its phonons are strongly damped. Heat then also shifts their frequencies, which is left out, and can change the value by a third or more. The widths and the four-phonon share may be too high, and the conductivity too low, since the crystal has stiff bonds, with phonons up to 1308 cm⁻¹, and where such bonds swing, as in a molecular ion, this method can overstate four-phonon scattering.", "In its harmonic spectrum, by frozen waves, a mode at Γ or on the zone's boundary is too soft, beside the calculation's noise, to be sure of its frequency or that it's real.", "The remaining notes are on the crystal's structure and ground state.", "The crystal lies 8 meV per atom above another structure of this formula, one from OQMD in space group C2/m."]}, "run_times": {"this_property": ["Drawing of randomly displaced supercells: 5 s on 4 vCPUs (AMD EPYC).", "r²SCAN single point, 74 runs: from 12 s (144 atoms, 1 k-point) to 2.1 min (240 atoms, 4 k-points) on 16 vCPUs, summing to 47 min.", "r²SCAN DFPT permittivity and Born charges with their ground state (48 atoms, 12 k-points, further k-points of its own for the field's response): 87 s on 16 vCPUs (Intel Xeon).", "phono3py and FourPhonon, phonon Boltzmann transport with three-phonon scattering and randomly sampled four-phonon processes, after a fit of force constants to given forces (48 atoms, 81 three-phonon q-points): 18 min on 16 vCPUs (Intel Xeon).", "Together these used 18 vCPU-hours."]}}